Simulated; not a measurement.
{"formula": "As2Te3", "space_group": "C2/m", "property": "the thermal expansion, the Grüneisen parameter, and the volume and bulk modulus when warm", "method": {"name": "quasi-harmonic phonons, starting from the crystal as relaxed in r²SCAN+rVV10", "program": "The DFT code; the learned potential PET-OMAD; the learned potential PET-MAD; the learned potential PET-OMat", "settings": {"functional": "r2SCAN", "axes": false}, "run_in": "r²SCAN+rVV10", "by_quantity": ["bulk modulus: r²SCAN+rVV10, Reuss's bound at 300 K", "Grüneisen parameter: r²SCAN+rVV10, quasi-harmonic to first order, at 300 K", "heat capacity: r²SCAN+rVV10, quasi-harmonic to first order, at constant pressure, with the electrons' part, if any, at 300 K", "linear thermal expansion: r²SCAN+rVV10, quasi-harmonic to first order, at 300 K; a mean over directions", "mean linear thermal expansion: r²SCAN+rVV10, quasi-harmonic to first order; a mean over directions"], "in_general": "Phonons at a few wavevectors are calculated with the crystal pulled and pushed, after relaxing it in the chosen functional. Grüneisen's relation gives the expansion, at the volume of 0 K. Further anharmonicity and magnetic disorder are left out. For 50 simple crystals at 300 K, PBEsol and r²SCAN were typically 5–10% off measurement, and one time in ten a quarter off (Adachi, 2009; Corruccini and Gniewek, 1961; others). The DFT code gives the forces and stresses. Our own scripts take the compliance and the phonons by finite differences, and sum over the modes. Learned potentials, on structures that they relaxed, usually guide the choice of wavevectors and swelling.", "caveats": ["Learned potentials only chose its wavevectors and screened its stability.", "Here the full approximation takes each frequency as a straight line in the strain. In our test on seven cubic crystals, a fifth to a third of its rise over the first-order value came from that simplification.", "This first-order formula was chosen here over the full quasi-harmonic one because it matched measured expansions better, and this crystal may have been among those compared."]}, "structure": {"cell": {"a": 14.624, "b": 4.022, "c": 9.994, "beta": 94.77}, "sites": [["As", "4i", 0.1179, 0, 0.4386], ["As", "4i", 0.295, 0, 0.8586], ["Te", "4i", 0.1284, 0, 0.9681], ["Te", "4i", 0.2787, 0, 0.336], ["Te", "4i", 0.465, 0, 0.712]], "relaxed_in": "r²SCAN+rVV10", "starting_structure": "a measured one from the Crystallography Open Database"}, "values": {"mean_linear_thermal_expansion_at_300_K_by_r²SCAN+rVV10_in_10⁻⁶/K": 12.1, "mean_linear_thermal_expansion_from_300_to_1000_K_by_r²SCAN+rVV10_in_10⁻⁶/K": 12.2, "mean_Grüneisen_parameter_at_300_K_by_r²SCAN+rVV10": 0.62, "thermal_pressure_coefficient_at_300_K_by_r²SCAN+rVV10_in_MPa/K": 0.85, "Reuss_bulk_modulus_at_300_K_by_r²SCAN+rVV10_in_GPa": "21.5 (and 23.7 at 0 K without vibrations)", "heat_capacity_at_constant_pressure_at_300_K_by_r²SCAN+rVV10_in_J/(K·mol_of_atoms)": 24.5, "volume_at_300_K_with_vibrations_by_r²SCAN+rVV10_in_Å³_per_atom": "29.62 (and 29.29 without them)", "mean_linear_thermal_expansion_at_300_K_in_the_full_quasi-harmonic_approximation_by_r²SCAN+rVV10_in_10⁻⁶/K": 13.7, "share_of_the_positive_part_of_the_expansion_at_300_K_that_modes_with_a_negative_Grüneisen_parameter_cancel_by_r²SCAN+rVV10_in_%": 4}, "notes_on_the_results": {"notes": ["Thermal expansion, quasi-harmonic to first order, in the DFT code with r²SCAN+rVV10. The phonons are frozen waves at 5 special wavevectors, in supercells of up to 40 atoms, with the crystal pulled and pushed by up to 0.8%. As a check, a set that samples the zone more coarsely (one special wavevector, in a supercell of 40 atoms) gives a mean coefficient of 12.1 × 10⁻⁶/K and a mean Grüneisen parameter of 0.62. Both sets were chosen by the learned potentials PET-OMAD and PET-MAD, which give 14.1 and 13.2 × 10⁻⁶/K for the mean coefficient, on structures that the potentials relaxed and DFT didn't. Both may miss the long waves that move whole chains or molecules.", "At 300 K the mean linear coefficient is 12.1 × 10⁻⁶/K. The mean coefficient is 11.4 at 100 K, 12.0 at 200 K, 12.2 at 400 K, 12.2 at 500 K, 12.2 at 700 K, 12.2 at 1000 K and 12.2 at 1300 K, and averages 12.2 from 300 to 1000 K. The modes and the stiffness are kept as at 0 K, so a real crystal's coefficient usually rises further when hot.", "At 300 K the coefficient is the mean Grüneisen parameter, 0.62, times the heat capacity, 1.38 J/(K cm³), over three times the bulk modulus, 23.4 GPa by Reuss's bound, all at the volume that zero-point motion gives at 0 K. The first two multiply to the thermal pressure coefficient, by which the pressure rises at fixed volume: 0.85 MPa/K. The full quasi-harmonic approximation, which lets the crystal soften as it swells, gives 13.7 × 10⁻⁶/K, and in insulators tends to overshoot. Here the full approximation takes each frequency as a straight line in the strain. In our test on seven cubic crystals, a fifth to a third of its rise over the first-order value came from that simplification.", "The lowest third of the modes, at 55 cm⁻¹ on average and with 70% of their kinetic energy on Te, have a Grüneisen parameter of 1.32, and add 8.8 × 10⁻⁶/K to the mean coefficient. For the middle third (103 cm⁻¹, 77% on Te) those are 0.54 and 3.5, and for the highest (165 cm⁻¹, 67% on As) −0.04 and −0.2. In the coarser set of wavevectors the parameters differ from these by up to 0.04, and the frequencies by up to 3%. Modes with a negative Grüneisen parameter cancel 4% of what the rest adds. In the coarser set that share is 4%.", "Zero-point motion changes the static crystal's volume by +0.16%, and warming to 300 K by a further +0.95%, which makes 29.62 Å³ per atom. That takes the bulk modulus from the static crystal's 23.7 GPa to 21.5. The heat capacity at 300 K is 24.3 J/(K·mol of atoms) at constant volume, and 24.5 at constant pressure.", "The calculated modes' frequencies follow, in cm⁻¹ at the volume of 0 K, with each one's Grüneisen parameter under an even pressure in brackets. At q = (0, 0, 1/2), which stands for 12.5% of the zone: 24 (3.71), 25 (4.16), 34 (2.93), 35 (0.89), 39 (4.34), 46 (1.01), 52 (2.26), 55 (0.49), 61 (1.29), 67 (1.11), 82 (0.65), 94 (1.08), 95 (0.63), 102 (1.19), 103 (0.78), 109 (0.49), 109 (0.56), 111 (0.24), 116 (0.85), 126 (0.45), 133 (−0.16), 134 (0.17), 136 (−0.36), 163 (−0.53), 178 (−0.11), 181 (0.02), 187 (−0.21), 193 (−0.19), 204 (−0.09), 205 (0.03). At q = (1, 0, 1/2), which stands for 12.5% of the zone: 24 (1.60), 28 (3.52), 33 (0.64), 37 (3.00), 45 (3.45), 50 (3.21), 52 (0.08), 56 (2.31), 62 (1.45), 69 (1.51), 82 (0.43), 92 (0.20), 93 (1.02), 97 (0.51), 102 (0.95), 106 (0.48), 108 (0.36), 112 (0.37), 114 (0.47), 124 (0.15), 130 (0.10), 134 (−0.06), 137 (−0.19), 160 (−0.04), 173 (−0.28), 174 (−0.47), 188 (−0.36), 192 (0.03), 204 (−0.09), 207 (0.02). At q = (1/4, 1/4, −1/2), which stands for 25.0% of the zone: 31 (2.03), 35 (1.02), 40 (1.90), 45 (0.57), 49 (1.02), 56 (1.30), 71 (1.11), 72 (1.29), 75 (0.31), 79 (0.79), 84 (0.56), 88 (0.24), 90 (0.93), 94 (0.47), 97 (0.94), 99 (0.50), 110 (0.14), 115 (0.38), 119 (0.28), 124 (0.17), 127 (0.04), 132 (−0.08), 143 (0.43), 159 (0.04), 161 (−0.21), 164 (0.00), 179 (−0.04), 186 (0.04), 194 (−0.12), 197 (−0.16). At q = (3/4, 1/4, −1/2), which stands for 25.0% of the zone: 31 (2.72), 39 (1.87), 43 (2.36), 49 (0.99), 52 (1.35), 56 (1.33), 68 (0.75), 73 (0.95), 76 (0.46), 78 (0.80), 84 (0.32), 87 (0.97), 87 (0.17), 92 (0.34), 98 (0.70), 100 (0.54), 110 (0.26), 115 (0.41), 119 (0.32), 125 (0.33), 128 (0.22), 132 (0.06), 142 (0.38), 157 (0.03), 160 (−0.18), 164 (−0.06), 179 (−0.01), 188 (0.10), 195 (−0.04), 198 (−0.13). At q = (1/2, 1/2, 1/2), which stands for 25.0% of the zone: 49 (0.01), 50 (−0.11), 55 (0.61), 62 (0.83), 63 (1.24), 66 (0.66), 68 (1.26), 70 (1.24), 79 (0.41), 81 (0.38), 91 (0.60), 92 (1.05), 98 (0.75), 99 (0.60), 103 (0.84), 104 (0.76), 108 (0.57), 110 (0.53), 117 (0.39), 118 (0.47), 129 (0.17), 130 (0.10), 140 (−0.17), 141 (−0.01), 149 (−0.29), 153 (−0.13), 180 (−0.06), 185 (0.06), 2 × 197 (−0.03). Here q is in the reciprocal axes of the conventional cell.", "In DFT the crystal is stable at the wavevectors that were calculated, near the volume that zero-point motion gives it. It is stable throughout the zone in the learned potentials PET-OMAD and PET-MAD, on structures that the potentials relaxed and DFT didn't. But in the learned potential PET-OMat, which relaxes the structure in place of DFT, the crystal gives way to a deformation that keeps its symmetry. None of the distortions that DFT tried, frozen in with nothing relaxed, lowers its energy noticeably. If it has a very soft mode after all, DFT's wavevectors miss what that adds. Left out are defects, melting and other changes of phase, and any anharmonicity beyond the modes' shift with strain."]}, "run_times": {"this_calculation": ["The learned potential PET-OMAD, relaxation, and quasi-harmonic phonons in supercells (10-atom unit cell): 50 s on 4 vCPUs (Intel Xeon).", "The learned potential PET-MAD, relaxation, and quasi-harmonic phonons in supercells (10-atom unit cell): 64 s on 4 vCPUs (Intel Xeon).", "The learned potential PET-OMat, relaxation and elastic constants (10 atoms): 11 s on 4 vCPUs (Intel Xeon).", "The learned potential PET-MAD, search for soft phonons and shears in small supercells, with nothing relaxed (10-atom unit cell, 6 irreducible q-points): 23 s on 4 vCPUs (Intel Xeon).", "The learned potential PET-OMat, search for soft phonons and shears in small supercells, with nothing relaxed (10-atom unit cell, 6 irreducible q-points): 18 s on 4 vCPUs (Intel Xeon).", "r²SCAN+rVV10 single point, 3 runs (20 atoms): from 25 s (60 k-points) to 29 s (80 k-points) on 4 vCPUs, summing to 80 s.", "r²SCAN+rVV10 single point, 199 runs: from 7 s (10 atoms, 200 k-points) to 6.5 min (40 atoms, 64 k-points) on 16 vCPUs, summing to 5.3 h.", "Together these used 85 vCPU-hours."]}}